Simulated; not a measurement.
{"formula": "K3I2Br", "space_group": "P-3m1", "property": "relaxed structure and formation energy", "method": {"name": "r²SCAN+rVV10", "program": "our DFT code", "known_error": "On compounds with a large volume per atom in our tests, it missed measured formation enthalpies by 0.06 eV per atom and volumes by 1.7% on average. Its competing phases and elements may have used any of our builds. Put on one zero, their energies agreed within 0.13 meV per atom in nine of ten, but about one magnetic run in fifty ended in another state."}, "notes": ["A learned potential took the relaxation's first steps, and DFT finished it. No distortion of lower symmetry was looked for, except any that an order of spins or orbitals brings, so the crystal may be unstable against one.", "The values with spin–orbit coupling rest on a further run, with no atom moved. All the others leave it out. In our tests on six compounds, our DFT code and VASP differed by 0.01 eV per atom on average in the coupling's effect on the formation energy.", "The hull is built from a list of measured and predicted phases of these elements, in the same method. Most of those were relaxed by a learned potential and then loosely by DFT, which in a few left the potential's cell as it was.", "A label such as K1 counts that element's sites, in the structure's order.", "The formation energy is relative to bcc K, solid I₂ and solid Br₂.", "Our list of phases has no other structure of this formula, so none was compared.", "The relaxed crystal is itself among the listed phases, one from the Materials Project.", "The gap of a halide in r²SCAN+rVV10 is typically 25 to 35% too narrow, by our tests.", "With spin–orbit coupling a gap in r²SCAN+rVV10 is usually too narrow, so it needn't be nearer the real one than the gap without."], "values": {"formation_energy_eV_per_atom": -1.784, "energy_above_hull_meV_per_atom": 5, "cohesive_energy_eV_per_atom": 2.98, "band_gap_eV": 4.45, "gap_is_direct": true, "least_direct_gap_eV": 4.45, "density_g_per_cm3": 3.11, "volume_Å3_per_atom": 40.16, "magnetic_order": "none", "formation_energy_with_spin_orbit_eV_per_atom": -1.773, "band_gap_with_spin_orbit_eV": 4.14, "least_direct_gap_with_spin_orbit_eV": 4.14, "dimensions_of_bonding": 3, "is_polar": false, "nearest_neighbours_Å": {"K–Br": 3.32, "K–I": 3.48}, "neighbours": {"K1": "6 I at 3.48 Å [KI₆ octahedron]", "K2": "3 Br at 3.32 Å and 3 I at 3.48 Å [KBr₃I₃ octahedron]", "I": "6 K at 3.48 Å", "Br": "6 K at 3.32 Å"}, "lowest_mixture_of_other_formulas": [{"formula": "KI", "space_group": "Fm-3m", "share_of_atoms": 0.667, "formation_energy_eV_per_atom": -1.693, "structure_is_from": "the Materials Project"}, {"formula": "KBr", "space_group": "Fm-3m", "share_of_atoms": 0.333, "formation_energy_eV_per_atom": -1.979, "structure_is_from": "the Materials Project"}], "energy_above_that_mixture_meV_per_atom": 5}, "structure": {"cell": {"a": 4.842, "c": 11.87}, "sites": [["K", "1a", 0, 0, 0], ["K", "2d", "1/3", "2/3", 0.3495], ["I", "2d", "1/3", "2/3", 0.8252], ["Br", "1b", 0, 0, 0.5]], "relaxed_in": "r²SCAN+rVV10", "before_relaxation": {"source": "a calculated one from the Materials Project", "space_group": "P-3m1", "cell": {"a": 4.899, "c": 12.043}, "sites": [["K", "1a", 0, 0, 0], ["K", "2d", "1/3", "2/3", 0.3487], ["I", "2d", "1/3", "2/3", 0.8262], ["Br", "1b", 0, 0, 0.5]]}}, "notes_on_the_results": {"notes": ["No moments survive from a start with parallel spins.", "The band gap is direct, at Γ."]}, "run_times": {"relaxation_and_ground_state": ["The learned potential PET-MAD, first guess at the structure, which DFT may not use (6 atoms): 12 s on 4 vCPUs (AMD EPYC).", "Our DFT code, r²SCAN+rVV10 single point, 2 runs (6 atoms): 5 s (50 k-points, spin-polarised) and 5 s (36 k-points) on 4 vCPUs.", "Our DFT code, r²SCAN+rVV10 relaxation (6 atoms, 50 k-points, 5 steps): 4 s on one H100 GPU.", "Our DFT code, r²SCAN+rVV10 relaxation (6 atoms, 243 k-points, 2 steps): 6 s on 4 vCPUs (AMD EPYC 9R45).", "Our DFT code, r²SCAN+rVV10 single point with band energies, 2 runs (6 atoms, 50 k-points): 6 s (bands at 51 k-points) and 7 s (bands at 3 k-points) on 4 vCPUs (Intel Xeon).", "Our DFT code, r²SCAN+rVV10+SOC single point with band energies, 2 runs (6 atoms, 36 k-points): 3 s (bands at 6 k-points) and 3 s (with a search for the band edges over many further k-points) on one H100 GPU.", "Together these used 2.7 vCPU-minutes and 10 s of an H100."]}}